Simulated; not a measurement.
{"material": "amorphous SiO₂/largely crystalline HfO₂ with an oxide layer of 75% Nd and 25% Mo", "family": "dipole layers between amorphous silica and largely crystalline hafnia", "design": {"dopant": "Nd", "codopant": "Mo", "share": 25}, "added_cations_1e14_per_cm2": {"Mo": 1.81, "Nd": 5.44}, "method": "Learned potentials made this structure. NEP89 quenched the two films, and PET-MAD relaxed them, and then, with every mass set to 25 u, melted the middle of the stack at 5000 K, held it at 3200 K for 4.5 ps, cooled it to 1400 K in 9 ps and then to 100 K, and relaxed it. r²SCAN in our DFT code at 500 eV (PAW, Γ point, dipole correction) then relaxed it for up to 12 steps, towards 0.12 eV/Å. Atoms tagged 0 stayed where the potentials put them, and those tagged 2 moved as one body. The undoped stacks' and crystalline oxides' values were calculated beforehand in our DFT code, with the same PAW files. A threshold shift is the vacuum step of a blank, which is the same stack with a layer of HfO₂, less this stack's. The learned potential is poor for open 4f shells, so it melted La in place of Nd, and only the DFT relaxation tells the two apart. There Nd is trivalent, with its 4f electrons held in the core, so their levels are left out of the gap.", "check_against_measurements": "This method missed its check: for six elements, differences between mean shifts were 0.32 V off, where 0.25 was allowed and predicting no change gives 0.44. That supports a large change's direction, and not its size. The other quantities are unchecked. No measured shift was compared for Mo. No measured shift was compared for Nd.", "limits": "There is no silicon channel, gate metal or fixed charge, and the layer was put at the interface by hand. The potentials have no explicit long-range electrostatics. PET-MAD's energies favour large dipoles more than r²SCAN's do, so it probably exaggerates differences between layers. The slab's free faces can set its gap. The melt's height is fixed by an assumed volume for each oxide, which the added thickness mostly repeats.", "note": "This is one small glass. Its step scatters from glass to glass by 0.6 to 1.2 V, depending on the layer, so only the mean of many is a prediction. A state's shares are as our DFT code divides it among the atoms, and another division would give other shares.", "caution": "Some of these results are doubtful; see the notes after them.", "zero_of_the_shifts": "The blank only adds HfO₂ to HfO₂, which should shift nothing, yet its vacuum step lies 0.26 ± 0.05 V from that of the stack with no layer, for an unknown cause. So the zero of these shifts is unsure by about that much, and those from the blank were mostly more negative than the measured ones.", "threshold_shift_of_all_cells_V": {"mean": -0.444, "standard_error": 0.076, "cells": 126, "mean_from_the_stack_with_no_layer": -0.181}, "r2SCAN": {"vacuum_step_hafnia_less_silica_eV": -1.251, "slab_gap_eV": 3.183, "highest_filled_state_shares": {"O": 0.95, "Si": 0.03, "Hf": 0.0, "Nd": 0.02, "Mo": 0.0}, "lowest_empty_state_shares": {"O": 0.39, "Si": 0.01, "Hf": 0.01, "Nd": 0.02, "Mo": 0.57}, "threshold_shift_V": -0.172, "largest_force_left_eV_per_angstrom": 0.082, "dopants": {"Mo": {"effective_coordination_number": 3.84, "oxygen_bond_angstrom": 1.772, "share_of_its_oxygens_on_Si": 0.12, "share_of_its_oxygens_on_Hf": 0.25}, "Nd": {"effective_coordination_number": 6.04, "oxygen_bond_angstrom": 2.423, "share_of_its_oxygens_on_Si": 0.48, "share_of_its_oxygens_on_Hf": 0.52}}, "Si_O_Si_bridges": 43, "oxygens_on_one_Si": 11, "O_O_bonds": 0}, "structure_from_the_learned_potentials": {"cell_angstrom": [10.5, 10.5, 30.0], "elements": "O O Si O O O O O O Si Si O Si Si Si O O O Si O O O Si O O O Si Si O O Si O O O Si O Si O O Si O O O O O Si O Si O Si Si O O Si Si Si O O O O O Si O O O O Si Si O O O O Hf Hf O Hf O O Hf O Hf O O Hf Hf O Hf O Hf O O O O O O Hf O O O O O Hf O Hf O O Hf Hf O O Hf O O O O O O O O O Hf O O O O Hf O O Hf Hf Hf O O Hf O Hf Hf O O O O O Hf O O Nd O O Mo O Mo O Nd Nd O Nd O O O O O O O Nd Nd O O", "tags": "10000100011111010100010000011110100100011101110110011100100100010010101011121212111122212122221111112211112121212221212212112212111122222222112211111111111111111111111", "positions_angstrom": [[5.446, 4.328, 10.222], [2.27, 1.735, 8.458], [4.449, 5.534, 6.26], [8.019, 7.15, 5.268], [8.524, 3.012, 6.492], [0.032, 4.801, 10.607], [5.318, 6.712, 5.52], [0.569, 9.319, 8.708], [6.514, 10.289, 7.758], [2.787, 0.773, 9.678], [6.177, 8.243, 14.105], [5.917, 8.601, 9.875], [0.762, 1.298, 11.803], [5.53, 0.396, 15.223], [6.81, 8.898, 8.576], [8.02, 3.196, 13.767], [5.598, 1.404, 5.895], [8.354, 9.09, 9.251], [6.651, 0.181, 6.16], [6.735, 7.722, 7.466], [9.37, 0.597, 7.912], [6.345, 4.982, 12.731], [8.494, 4.187, 7.605], [1.124, 5.967, 8.383], [9.398, 8.479, 6.959], [2.342, 7.92, 7.237], [1.857, 1.486, 6.87], [9.767, 3.403, 10.23], [3.783, 1.852, 10.44], [4.409, 5.356, 18.87], [8.626, 2.317, 12.513], [7.057, 4.287, 8.305], [3.936, 4.068, 12.18], [2.818, 5.676, 6.166], [5.484, 4.293, 8.65], [7.013, 3.897, 16.082], [4.62, 2.615, 6.393], [8.17, 0.663, 5.723], [8.886, 5.684, 7.189], [6.088, 7.662, 11.223], [6.59, 9.686, 14.846], [9.317, 5.927, 15.928], [1.88, 10.378, 6.638], [4.886, 6.583, 11.316], [1.932, 2.436, 12.164], [1.39, 5.394, 9.903], [4.791, 5.529, 7.856], [3.045, 3.115, 11.219], [5.949, 1.867, 14.689], [1.972, 9.331, 7.872], [1.638, 6.504, 6.917], [7.613, 7.119, 11.27], [7.948, 0.904, 12.244], [5.175, 4.992, 11.683], [9.27, 1.555, 6.588], [6.573, 7.714, 5.846], [1.721, 6.72, 10.804], [0.367, 1.914, 6.311], [4.869, 4.063, 5.661], [10.177, 2.197, 12.983], [4.868, 2.918, 7.994], [9.285, 6.987, 6.306], [3.149, 9.836, 8.864], [8.497, 3.434, 11.277], [9.59, 3.572, 8.633], [6.321, 9.27, 5.373], [7.356, 2.6, 15.129], [9.541, 9.507, 8.215], [1.729, 0.33, 10.79], [3.066, 2.214, 6.073], [2.457, 4.183, 10.063], [0.346, 6.641, 5.915], [8.585, 7.536, 20.282], [8.013, 4.413, 20.531], [1.002, 6.77, 18.231], [3.057, 0.795, 23.195], [0.03, 8.313, 20.587], [8.307, 9.887, 22.716], [4.848, 10.216, 20.526], [6.556, 7.482, 24.729], [0.084, 7.321, 16.519], [7.804, 1.245, 18.577], [8.576, 7.151, 18.357], [4.262, 4.405, 20.622], [10.057, 6.043, 23.206], [3.053, 4.669, 24.68], [8.31, 3.378, 24.302], [1.56, 5.495, 13.253], [4.808, 8.63, 24.3], [2.564, 8.425, 19.87], [1.308, 7.159, 22.914], [4.806, 1.914, 22.909], [4.808, 7.161, 22.911], [3.055, 9.919, 24.663], [6.504, 0.701, 21.128], [8.344, 0.867, 20.38], [10.126, 7.488, 12.628], [10.292, 0.697, 21.103], [6.182, 3.549, 20.46], [1.356, 0.866, 19.137], [10.056, 7.481, 24.729], [3.057, 6.042, 23.206], [2.804, 3.142, 20.602], [2.999, 8.625, 14.995], [4.029, 10.465, 14.887], [7.078, 6.241, 20.923], [6.556, 6.045, 23.203], [0.952, 2.481, 20.268], [10.061, 2.228, 24.723], [9.573, 9.045, 16.405], [8.307, 8.633, 24.301], [0.997, 2.353, 16.146], [8.312, 4.637, 22.723], [1.311, 1.913, 22.904], [1.303, 9.884, 22.716], [9.381, 2.894, 20.436], [6.559, 9.925, 24.672], [7.805, 4.512, 18.557], [4.812, 9.886, 22.717], [10.062, 4.671, 24.68], [1.365, 9.867, 20.586], [3.057, 2.225, 24.729], [8.245, 9.458, 19.792], [9.877, 5.906, 20.865], [4.803, 4.635, 22.724], [4.806, 3.378, 24.304], [4.607, 1.033, 19.154], [6.558, 4.672, 24.674], [7.673, 5.71, 17.007], [4.574, 7.286, 18.257], [1.298, 6.77, 20.128], [5.401, 8.681, 19.382], [8.306, 7.162, 22.912], [10.059, 0.794, 23.196], [6.557, 2.231, 24.725], [1.307, 8.628, 24.301], [6.557, 0.796, 23.197], [3.06, 7.479, 24.732], [10.056, 9.923, 24.671], [8.308, 1.913, 22.909], [3.024, 0.367, 21.176], [6.178, 7.044, 17.158], [1.31, 3.377, 24.302], [1.307, 4.633, 22.721], [0.171, 10.409, 12.595], [6.017, 2.632, 18.105], [2.637, 8.276, 12.954], [10.406, 1.953, 10.491], [1.853, 3.582, 17.066], [7.444, 7.296, 14.332], [1.384, 7.05, 12.626], [0.986, 3.752, 18.679], [3.1, 0.354, 17.388], [7.584, 9.542, 17.433], [2.968, 5.944, 21.08], [8.41, 5.638, 13.055], [8.302, 1.47, 15.778], [1.904, 5.063, 16.239], [3.474, 8.332, 17.003], [1.271, 7.502, 14.96], [1.692, 10.034, 15.813], [6.095, 8.711, 12.501], [4.766, 7.726, 14.607], [8.746, 9.325, 11.815], [10.348, 0.518, 14.976], [3.487, 2.864, 17.28], [5.621, 0.47, 16.85]]}, "structure_after_r2SCAN": {"cell_angstrom": [10.5, 10.5, 30.0], "elements": "O O Si O O O O O O Si Si O Si Si Si O O O Si O O O Si O O O Si Si O O Si O O O Si O Si O O Si O O O O O Si O Si O Si Si O O Si Si Si O O O O O Si O O O O Si Si O O O O Hf Hf O Hf O O Hf O Hf O O Hf Hf O Hf O Hf O O O O O O Hf O O O O O Hf O Hf O O Hf Hf O O Hf O O O O O O O O O Hf O O O O Hf O O Hf Hf Hf O O Hf O Hf Hf O O O O O Hf O O Nd O O Mo O Mo O Nd Nd O Nd O O O O O O O Nd Nd O O", "tags": "10000100011111010100010000011110100100011101110110011100100100010010101011121212111122212122221111112211112121212221212212112212111122222222112211111111111111111111111", "positions_angstrom": [[5.425, 4.353, 10.22], [2.27, 1.735, 8.458], [4.449, 5.534, 6.26], [8.019, 7.15, 5.268], [8.524, 3.012, 6.492], [0.025, 4.829, 10.612], [5.318, 6.712, 5.52], [0.569, 9.319, 8.708], [6.514, 10.289, 7.758], [2.775, 0.776, 9.684], [5.912, 8.352, 14.159], [5.921, 8.634, 9.885], [0.723, 1.338, 11.765], [5.305, 0.691, 14.961], [6.81, 8.898, 8.576], [8.065, 3.38, 13.721], [5.598, 1.404, 5.895], [8.354, 9.101, 9.262], [6.651, 0.181, 6.16], [6.735, 7.722, 7.466], [9.37, 0.597, 7.912], [6.312, 5.039, 12.718], [8.494, 4.187, 7.605], [1.124, 5.967, 8.383], [9.398, 8.479, 6.959], [2.342, 7.92, 7.237], [1.857, 1.486, 6.87], [9.758, 3.446, 10.222], [3.761, 1.866, 10.445], [4.196, 5.816, 18.638], [8.577, 2.433, 12.469], [7.057, 4.287, 8.305], [3.917, 4.088, 12.183], [2.818, 5.676, 6.166], [5.484, 4.293, 8.65], [6.788, 4.133, 15.87], [4.62, 2.615, 6.393], [8.17, 0.663, 5.723], [8.886, 5.684, 7.189], [6.034, 7.709, 11.255], [6.3, 9.852, 14.813], [9.147, 6.232, 15.668], [1.88, 10.378, 6.638], [4.846, 6.618, 11.296], [1.902, 2.459, 12.142], [1.376, 5.45, 9.923], [4.791, 5.529, 7.856], [3.028, 3.142, 11.214], [5.867, 2.065, 14.31], [1.972, 9.331, 7.872], [1.638, 6.504, 6.917], [7.573, 7.22, 11.358], [7.9, 1.002, 12.3], [5.141, 5.025, 11.676], [9.27, 1.555, 6.588], [6.573, 7.714, 5.846], [1.628, 6.815, 10.784], [0.367, 1.914, 6.311], [4.869, 4.063, 5.661], [10.139, 2.308, 12.905], [4.868, 2.918, 7.994], [9.285, 6.987, 6.306], [3.149, 9.836, 8.864], [8.447, 3.492, 11.206], [9.59, 3.572, 8.633], [6.321, 9.27, 5.373], [7.176, 2.817, 14.97], [9.541, 9.507, 8.215], [1.691, 0.345, 10.777], [3.066, 2.214, 6.073], [2.455, 4.244, 10.08], [0.346, 6.641, 5.915], [8.386, 8.011, 19.891], [7.749, 4.905, 20.223], [0.831, 7.241, 17.995], [2.809, 1.316, 22.936], [-0.203, 8.819, 20.282], [8.058, 10.408, 22.457], [4.589, 10.715, 20.285], [6.307, 8.003, 24.47], [-0.23, 7.732, 16.348], [7.499, 1.778, 18.361], [8.478, 7.58, 17.964], [4.005, 4.892, 20.381], [9.808, 6.564, 22.947], [2.804, 5.19, 24.421], [8.062, 3.899, 24.043], [1.526, 5.705, 13.254], [4.56, 9.151, 24.041], [2.366, 8.912, 19.686], [1.06, 7.68, 22.655], [4.557, 2.434, 22.65], [4.559, 7.682, 22.652], [2.806, 10.44, 24.404], [6.262, 1.177, 20.874], [8.096, 1.342, 20.12], [9.955, 7.584, 12.572], [10.066, 1.21, 20.827], [5.933, 4.028, 20.214], [1.156, 1.321, 18.832], [9.807, 8.002, 24.47], [2.808, 6.563, 22.947], [2.533, 3.652, 20.331], [2.74, 8.951, 14.889], [3.789, 10.793, 14.634], [6.885, 6.766, 20.608], [6.308, 6.566, 22.944], [0.706, 2.942, 19.964], [9.812, 2.749, 24.464], [9.267, 9.449, 16.052], [8.058, 9.154, 24.042], [0.942, 2.599, 15.942], [8.063, 5.158, 22.464], [1.062, 2.434, 22.645], [1.054, 10.405, 22.457], [9.142, 3.405, 20.141], [6.311, 10.446, 24.413], [7.454, 5.035, 18.265], [4.564, 10.406, 22.458], [9.813, 5.192, 24.421], [1.139, 10.364, 20.315], [2.808, 2.746, 24.47], [8.072, 9.957, 19.449], [9.656, 6.419, 20.576], [4.554, 5.156, 22.464], [4.558, 3.899, 24.045], [4.375, 1.478, 18.878], [6.309, 5.192, 24.415], [7.398, 6.196, 16.644], [4.391, 7.794, 18.128], [1.078, 7.265, 19.895], [5.24, 9.149, 19.266], [8.057, 7.682, 22.653], [9.81, 1.314, 22.937], [6.308, 2.752, 24.466], [1.059, 9.149, 24.042], [6.308, 1.317, 22.938], [2.811, 8.0, 24.473], [9.808, 10.444, 24.412], [8.06, 2.433, 22.65], [2.761, 0.911, 20.922], [5.989, 7.571, 17.052], [1.061, 3.898, 24.043], [1.059, 5.154, 22.462], [0.079, 10.487, 12.576], [5.735, 3.169, 17.902], [2.482, 8.498, 12.84], [10.386, 1.984, 10.452], [1.686, 3.962, 16.804], [7.068, 7.278, 14.537], [1.258, 7.231, 12.596], [0.751, 4.18, 18.361], [2.93, 0.876, 17.072], [7.364, 10.179, 17.153], [2.746, 6.446, 20.837], [8.312, 5.809, 13.149], [8.061, 1.649, 15.677], [1.69, 5.411, 15.94], [3.358, 8.904, 16.884], [1.032, 7.814, 14.816], [1.447, 10.308, 15.721], [6.0, 8.75, 12.538], [4.456, 7.912, 14.575], [8.668, 9.442, 11.776], [10.176, 0.839, 14.872], [3.352, 3.334, 17.069], [5.365, 0.983, 16.568]]}, "notes_on_the_results": {"known_limit": "Where our DFT code holds a lanthanide's 4f shell in the core, it uses pslibrary's PAW files with an added f projector. That projector was set by agreement with VASP, so a repeat in VASP isn't wholly independent. "}, "run_times": ["melt and quench of 2 cells with the learned potential PET-MAD, 64 runs (167 atoms): 3,159 to 6,174 s each on 4 vCPUs (AMD EPYC).", "r²SCAN relaxation in our DFT code, 128 runs (167 atoms): 173 to 892 s each on 16 vCPUs (AMD EPYC, Intel Xeon).", "HSE06 single point in our DFT code, 4 runs (167 atoms): 528 to 905 s each on 16 vCPUs (AMD EPYC)."]}